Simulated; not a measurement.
{"formula": "GdHI", "space_group": "R-3m", "property": "band gap", "method": {"name": "HSE06, without phonons or spin–orbit coupling", "program": "dft", "known_error": "In our tests HSE06 left no gap in two magnets that are measured to have one of about 1 eV or more."}, "notes": ["The calculation keeps the crystal's symmetry, so it could miss a gap that needs orbitals or charges to order, or atoms to pair.", "The remaining notes are on the crystal's structure and ground state.", "Without a U, r²SCAN+rVV10 can turn an insulating oxide or halide with moments into a metal."], "caution": "The crystal's structure or ground state is in some doubt; see the notes after the results.", "values": {"band_gap_eV": 0.0}, "structure": {"cell": {"a": 3.976, "c": 31.284}, "sites": [["Gd", "6c", 0, 0, 0.1232], ["H", "6c", 0, 0, 0.1947], ["I", "6c", 0, 0, 0.3893]], "relaxed_in": "r²SCAN+rVV10", "starting_structure": "a calculated one from the Open Quantum Materials Database"}, "ground_state": {"method": "r²SCAN+rVV10", "program": "dft", "energy_above_hull_meV_per_atom": 0, "band_gap_eV": 0.0, "band_gap_with_spin_orbit_eV": 0.0, "magnetic_order": "antiferromagnetic"}, "notes_on_the_results": {"notes": ["The valence and conduction bands overlap, by at least 0.12 eV.", "The remaining notes are on the crystal's structure and ground state.", "Spin–orbit coupling takes the ground state's density of states at the Fermi level from 0.10 to 0.20 per eV per atom.", "r²SCAN+rVV10 can choose the wrong magnetic order in a metal."]}, "run_times": {"this_property": ["HSE06 single point with band energies, 2 runs (6 atoms, 98 k-points, bands at 5 k-points, spin-polarised): 26 s each on 16 vCPUs (AMD EPYC).", "PBEsol+U single point, 2 runs (6 atoms, 25 k-points, spin-polarised): 4 to 7 s each on 4 vCPUs (Intel Xeon).", "PBEsol+U search for the lowest filling of the orbitals (6 atoms, 25 k-points, spin-polarised, light settings): 8 s on 4 vCPUs (Intel Xeon).", "Together these used 15 vCPU-minutes."]}}